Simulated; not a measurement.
{"step": "CH3CH2OH* + O* → CH3CH2O* + OH*", "covered_by": "O*, 12 in the cell, or 10.7 a nm²", "face": "Mo(110)", "about": "Part of a network of reactions for the thermal atomic layer deposition of Mo on itself. The slab was cut from the crystal at rev-vdW-DF2's lattice (a = 3.149 Å), and is 6.7 Å thick, with its lowest 50% of atoms held. In rev-vdW-DF2's tests of this slab with Cl, CO and an adatom, a finer k-mesh than the energies' moved an energy of adsorption by up to 0.03 eV (1.5%), a wider cell (where the site was the same) by 0.02 eV (0.8%), and more held layers by 0.02 eV (0.9%), where the percentages are of those energies' mean size. ", "method": "Plane-wave PAW DFT in our DFT code. rev-vdW-DF2 made the structures and vibrations, from starts that learned potentials proposed, and r²SCAN+rVV10, optB88-vdW and RPBE are single points on those structures. optB88-vdW is close kin to rev-vdW-DF2, so their agreement shows little. RPBE has no dispersion, so it binds large fragments too weakly, to the slab and to each other. A star marks what is adsorbed. Energies are electronic, with no zero-point energy unless they say so. PET-MAD ran with D3 dispersion. The slab is Mo64, with its lowest 32 atoms held, in a cell of 1.12 nm² by 25 Å, with a dipole correction. Its k-mesh is 2×2 shifted for structures and 3×3 for energies, which are extrapolated from a Gaussian smearing of 0.2 eV. Each energy had a search for lower electronic states. rev-vdW-DF2's also tested for a magnet, and the other methods have spin only where it found one. In a bond or a structure the slab's atoms are marked (s) and the layer's (l), and z is from the slab's highest atom under the layer alone. Atoms count as bonded within 1.22 times the sum of their covalent radii plus 0.1 Å, and hollows of different stacking aren't told apart. Wavenumbers are with the slab held still, so by the reduced mass the stretch of a bond to one of its atoms is too low, by up to about half where that atom is much the lighter. The layer is held still too, so the stretch of a heavy atom's bond to one of its light atoms can be several times too low. The layer's copies are spectators, and whatever the equation names is added to them. Every structure has that same count, which stay whole on the slab but are arranged anew, and its energy is taken against the layer alone, as its own search arranged it, which needn't be the lowest way. What is added can squeeze the spectators into the rest of a small cell, which can cost more than on a wide face at this coverage. Only a metal atom that is added, bare or in a complex, may bond to spectators, and not if one of its ligands is their like. Any other bond to one counts as another species, and so as another step. Whether such a layer would form, or last at a process's temperature, isn't tested here. Each reactant and product is at its lowest found, in a cell of its own with the whole layer.", "the_layer_alone_in_rev-vdW-DF2": {"copies_by_their_bonds": {"O to 3 Mo": 11, "O to 4 Mo": 1}}, "search": "The learned potential PET-MAD began 18 scans and 40 guesses with the bonds half made, tried tops in 64 further arrangements of the spectators, and refined the lowest. DFT tried 3 of its lowest paths, and a lower one may exist. Moves between sites, of the spectators too, are taken to be faster than the step.", "known_errors": ["Against 15 barriers of small molecules on Ru, Rh, Ir and NiAl, derived from measurements (three are those of functionals that match molecular beams, one of them RPBE), the mean absolute error was 0.41 eV (46% of the mean size) in rev-vdW-DF2, 0.50 (55%) in r²SCAN+rVV10, 0.35 (39%) in optB88-vdW and 0.16 (18%) in RPBE. On average rev-vdW-DF2 put the 7 from the gas 0.56 eV (77%) too low, the 5 splittings on the surface 0.29 eV (31%) too low and the 3 recombinations 0.28 eV (22%) too high. In rev-vdW-DF2, 29 differences between them of over 0.2 eV (0.87 on average) were 58% off, and 86% had the right sign. So rev-vdW-DF2 missed our pass mark (0.2 eV and 25%, with differences under 50% off and 85% right in sign). RPBE met it. Trends between faces are barely tested. No measured case had a halogen, a precursor or a large ligand, or was on Mo or a silicide.", "That check is of clean faces. Among spectators only two values were checked, water's binding among O on Ru and CO's barrier to burning among O on Rh (with 0.44 of a layer, against the measured 0.5), and the mean absolute error was 0.18 eV (20% of the mean size) in rev-vdW-DF2, 0.33 (37%) in r²SCAN+rVV10, 0.18 (21%) in optB88-vdW and 0.27 (30%) in RPBE. These are too few for a pass.", "A lower arrangement may exist. A fragment that is no step's reactant has seldom had such a start.", "Of 161 random states and tops on covered faces, a search twice as long from another seed found one lower by over 0.1 eV for 29 (18%), by 1.12 eV at most, and only a higher one for 25. It found one for 1 of the 2 that had none.", "In 14 random cases with no spin in the narrower cells, VASP's r²SCAN+rVV10 gave the saddles' heights over their two ends within 0.008 eV of this program's on average (1.0% of their mean size), and 0.04 eV at worst."], "outcome": "The top is a saddle that was converged on DFT's forces, with a negative curvature along its mode. DFT relaxations from its two sides gave the structures before and after it. Those could stop at 0.05 eV/Å, so either may be a shelf and no true minimum.", "top_above_the_reactants_eV": {"covered": {"r²SCAN+rVV10": 0.69, "optB88-vdW": 0.66, "RPBE": 0.92}, "clean": {"rev-vdW-DF2": 0.15, "r²SCAN+rVV10": 0.14, "optB88-vdW": 0.16, "RPBE": 0.28}}, "top_above_the_products_eV": {"covered": {"rev-vdW-DF2": 1.33, "r²SCAN+rVV10": 1.43, "optB88-vdW": 1.35, "RPBE": 1.27, "range": "0.16 eV, 12% of their mean size (0.10 eV without RPBE)"}, "clean": {"rev-vdW-DF2": 0.64, "r²SCAN+rVV10": 0.69, "optB88-vdW": 0.67, "RPBE": 0.58}}, "reaction_energy_eV": {"covered": {"rev-vdW-DF2": -0.68, "r²SCAN+rVV10": -0.74, "optB88-vdW": -0.69, "RPBE": -0.35, "range": "0.39 eV, 63% of their mean size (0.06 eV without RPBE)", "signs": "agree"}, "clean": {"rev-vdW-DF2": -0.49, "r²SCAN+rVV10": -0.55, "optB88-vdW": -0.51, "RPBE": -0.3}}, "rise_of_the_top_from_the_clean_face_eV": {"r²SCAN+rVV10": 0.77, "optB88-vdW": 0.75, "RPBE": 1.05, "signs": "agree"}, "rates": {"about": "By transition-state theory, at kT/h over the highest in free energy of the top and the two sides, with no tunnelling, diffusion or count of equivalent paths. Where two fragments meet, a constant is per site, and is to be multiplied by both coverages. The adsorbate's atoms vibrate harmonically on a rigid slab, with imaginary modes and those under 50 cm⁻¹ raised to that, which understates the entropy of what is loosely bound. They leave out the layer's own vibrations and the entropy of its arrangements.", "°C": [200, 300, 400], "forward": {"rev-vdW-DF2_zero_point_change_to_the_top_eV": -0.13, "rev-vdW-DF2_prefactor_over_the_top_at_300_°C_per_s": "2.1e+12", "log10_rate_constant_per_s": {"rev-vdW-DF2": [6.8, 7.8, 8.5], "r²SCAN+rVV10": [6.3, 7.4, 8.1], "optB88-vdW": [6.7, 7.7, 8.4], "RPBE": [3.9, 5.4, 6.4], "range": [2.9, 2.4, 2.1], "range_without_RPBE": [0.5, 0.4, 0.4]}}, "backward": {"rev-vdW-DF2_zero_point_change_to_the_top_eV": -0.13, "rev-vdW-DF2_prefactor_over_the_top_at_300_°C_per_s": "9.4e+12", "log10_rate_constant_per_s": {"rev-vdW-DF2": [0.2, 2.4, 4.0], "r²SCAN+rVV10": [-0.9, 1.5, 3.2], "optB88-vdW": [0.0, 2.3, 3.9], "RPBE": [0.8, 2.9, 4.4], "range": [1.7, 1.4, 1.2], "range_without_RPBE": [1.1, 0.9, 0.8]}}}, "in_rev-vdW-DF2": {"apart": {"CH3CH2OH*": "O to 2 Mo", "O*": "O to 3 Mo", "CH3CH2O*": "O to 3 Mo", "OH*": "O to 3 Mo"}, "along_the_path": {"before": {"eV_against_the_top_on_the_structures_mesh": -0.29, "parting_O8–H9_Å": 0.99, "forming_H9–O10_Å": 1.93, "bonded": "O to 2 Mo; O to 3 Mo"}, "top": {"eV_against_the_top_on_the_structures_mesh": 0.0, "parting_O8–H9_Å": 1.28, "forming_H9–O10_Å": 1.18, "bonded": "O to 2 Mo; O to 3 Mo"}, "after": {"eV_against_the_top_on_the_structures_mesh": -0.42, "parting_O8–H9_Å": 2.63, "forming_H9–O10_Å": 0.98, "bonded": "O to 2 Mo; O to 3 Mo"}}, "at_the_top": {"bonds_to_the_slab_Å": {"O8–Mo(s)": [2.25, 2.27], "O10–Mo(s)": [2.06, 2.13, 2.14]}, "own_bonds_Å": {"C1–C5": 1.51, "C5–O8": 1.46, "H9–O10": 1.18}, "bader_charge_e": -1.02, "bader_charges_e": {"C1": 0.02, "C5": 0.44, "O8": -1.1, "O10": -1.1}, "work_function_eV": {"the_layer_alone": 5.94, "with_it": 5.22}, "wavenumbers_cm-1": "1031i 59 89 116 205 232 260 321 388 475 512 629 788 860 993 1079 1118 1161 1254 1334 1365 1427 1436 1451 1606 2850 2951 2988 3021 3031", "to_the_nearest_spectators_Å": ["O10–O(l) 2.67", "O10–O(l) 2.77", "O10–O(l) 2.89"], "structure_Å": "C1 0.00 0.00 3.94; H2 -0.05 -0.72 4.76; H3 -0.27 0.99 4.33; H4 1.03 0.03 3.57; C5 -0.96 -0.42 2.84; H6 -0.68 -1.42 2.44; H7 -2.00 -0.47 3.18; O8 -0.92 0.54 1.74; H9 -0.01 1.43 1.82; O10 0.79 2.02 1.17; Mo(s) -2.26 0.58 -0.06; Mo(s) 0.40 0.33 -0.10; Mo(s) -0.42 2.98 -0.20; Mo(s) 2.36 2.74 -0.08; O(l) -0.13 4.52 1.07; O(l) 1.73 -0.59 1.09; O(l) 3.67 1.80 1.13"}}, "run_times": ["a search for a fragment's layers with the learned potential PET-MAD (89 atoms): 1,288 s on 16 vCPUs (AMD EPYC).", "anneals by molecular dynamics, and relaxations with a learned potential, and not DFT (76 atoms): 125 s on one shared H100.", "relaxations with a learned potential, and not DFT (76 atoms): 2 s on one shared H100.", "rev-vdW-DF2 relaxation of a slab in our DFT code, 5 runs (76 atoms): 40 to 76 s each on 16 vCPUs (AMD EPYC).", "rev-vdW-DF2 single point on a slab in our DFT code, with a search for lower electronic states, 4 runs (76 to 86 atoms): 20 to 443 s each on 16 vCPUs (AMD EPYC).", "a search for a fragment's poses with the learned potential PET-MAD (73 atoms): 307 s on 16 vCPUs (AMD EPYC).", "a search for a step's saddles with the learned potential PET-MAD, 2 runs (74 to 86 atoms): 660 to 1,062 s each on 16 vCPUs (AMD EPYC).", "a search for a fragment's poses among spectators with the learned potential PET-MAD (85 atoms): 264 s on 16 vCPUs (Intel Xeon).", "rev-vdW-DF2 search for a saddle and its ends in our DFT code, with the learned potential PET-MAD choosing the steps (86 atoms): 958 s on 16 vCPUs (AMD EPYC).", "r²SCAN+rVV10 single point on a slab in our DFT code, with a search for lower electronic states, 2 runs (76 to 86 atoms): 150 to 250 s each on 16 vCPUs (AMD EPYC).", "optB88-vdW single point on a slab in our DFT code, with a search for lower electronic states, 2 runs (76 to 86 atoms): 68 to 198 s each on 16 vCPUs (AMD EPYC, Intel Xeon).", "RPBE single point on a slab in our DFT code, with a search for lower electronic states, 2 runs (76 to 86 atoms): 35 to 55 s each on 16 vCPUs (AMD EPYC).", "rev-vdW-DF2 force constants of an adsorbate by finite differences in our DFT code, 2 runs (86 atoms): 739 to 1,351 s each on 16 vCPUs (Intel Xeon)."]}